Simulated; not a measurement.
{"formula": "CuNi2SbO6", "space_group": "P1", "property": "altermagnetism and spin splitting", "method": {"name": "r²SCAN+U (U = 3 eV on Cu and 2.4 eV on Ni)", "program": "dft", "known_error": "Its classing of a given order agreed with a second analysis for all 137 antiferromagnets in our tests, so it is as sure as the calculated order and structure."}, "notes": ["These values belong to the calculated collinear order, which may well not be the real one, and another order would have others.", "The values leave out spin–orbit coupling.", "The remaining notes are on the crystal's structure and ground state.", "In our tests on ten oxides and oxychlorides of divalent Cu, the gap in r²SCAN with a U missed measured ones by 0.4 eV on average, and was from 1.0 too narrow to 0.4 too wide.", "r²SCAN+U can choose the wrong magnetic order, or give one to a crystal that really has none.", "Where Cu is beyond divalent, the gap and the moments can be false: r²SCAN with a U gave both to LaCuO₃, whose films are paramagnetic metals (Wang et al., arXiv:2504.07369, 2025)."], "structure": {"cell": {"a": 4.976, "b": 5.105, "c": 5.316, "alpha": 63.09, "beta": 89.31, "gamma": 62.56}, "sites": [["Cu", "1a", 0, 0, 0], ["Ni", "1a", 0.2027, 0.5826, 0.6089], ["Ni", "1a", 0.7099, 0.5811, 0.1101], ["Sb", "1a", 0.5054, 0.9857, 0.5131], ["O", "1a", 0.1154, 0.0848, 0.3098], ["O", "1a", 0.3024, 0.0979, 0.8062], ["O", "1a", 0.4542, 0.4391, 0.3394], ["O", "1a", 0.582, 0.5157, 0.8107], ["O", "1a", 0.8036, 0.7782, 0.314], ["O", "1a", 0.9048, 0.7785, 0.8183]], "relaxed_in": "r²SCAN+U (U = 3 eV on Cu and 2.4 eV on Ni)", "starting_structure": "a calculated one from the Alexandria database"}, "values": {"is_altermagnet": false, "largest_spin_moment_within_a_sphere_μB": 1.55}, "ground_state": {"method": "r²SCAN+U", "program": "dft", "energy_above_hull_meV_per_atom": 74, "magnetic_order": "antiferromagnetic"}, "notes_on_the_results": {"notes": ["In the calculated order, spins are opposed in all of the Cu–Ni1 pairs at 2.81 Å and in all of the Cu–Ni2 pairs at 2.95 Å. An element's sites are numbered as they come in the structure. The real crystal's pattern can be another.", "It isn't an altermagnet, since a translation takes one spin's atoms to the other's, which makes the two spins' bands the same at every k-point. None of the orders that were searched is one."]}}